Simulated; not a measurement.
{"formula": "Mg2SnGeP4", "space_group": "I-4", "property": "point defect", "of": {"defect": "Mg vacancy", "site": ["Mg", "2a", 0, 0, 0]}, "method": {"name": "DD-RSH-CAM supercell at one k-point, with the atoms held where r²SCAN left them after a search in PBEsol, and corrected for its size", "program": "VASP 6.6.1, with our DFT code for the band gap and the permittivities, and pydefect 0.10.1 for the correction", "known_error": "This sort of defect wasn't checked systematically, but donors' levels deeper than 0.1 eV were 0.4 eV from measured ones on average, and anion vacancies' 0.2 eV."}, "notes": ["VASP then ran DD-RSH-CAM on seven of the defect's structures and on the perfect cell, with the atoms held. Those are the states that were stable in r²SCAN or might become so, and the hybrid hasn't tested any other charge. The valence-band top is the perfect cell's highest level, moved by r²SCAN's step from its k-point to the true top, and the gap of 2.4 eV is DD-RSH-CAM's by our DFT code. These values leave out spin–orbit coupling, which hardly changes the ground state's gap. DD-RSH-CAM's share of exact exchange falls from 100% at short range to 12% at long range, which is the inverse of the crystal's electronic permittivity, and is half way between at 0.4 Å.", "The remaining notes are on the crystal's structure and ground state.", "The gap in r²SCAN is typically 20 to 30% too narrow, by our tests."], "caution": "Some of these results are doubtful; see the notes after them.", "values": {"host_band_gap_eV": 2.41, "stable_charges": null, "transition_levels": [{"charges": "+4/+3", "above_valence_band_eV": 0.12, "below_conduction_band_eV": 2.29}, {"charges": "+3/+2", "above_valence_band_eV": 0.14, "below_conduction_band_eV": 2.27}, {"charges": "+2/+1", "above_valence_band_eV": null, "below_conduction_band_eV": null}, {"charges": "+1/-1", "above_valence_band_eV": null, "below_conduction_band_eV": null}, {"charges": "-1/-2", "above_valence_band_eV": 1.07, "below_conduction_band_eV": 1.34}]}, "structure": {"cell": {"a": 5.827, "c": 11.085}, "sites": [["Mg", "2a", 0, 0, 0], ["Mg", "2c", 0, 0.5, 0.25], ["Sn", "2b", 0, 0, 0.5], ["Ge", "2d", 0, 0.5, 0.75], ["P", "8g", 0.2329, 0.2652, 0.6309]], "relaxed_in": "r²SCAN", "starting_structure": "a calculated one from the Open Quantum Materials Database"}, "ground_state": {"method": "r²SCAN", "program": "our DFT code", "energy_above_hull_meV_per_atom": 7, "magnetic_order": "none"}, "notes_on_the_results": {"notes": ["Charges from +4 to −2 were calculated, in a supercell of 48 atoms whose images lie 10.8 Å apart. There, at one mean-value k-point, away from Γ, VASP relaxed 43 defect structures with PBEsol, and then, with r²SCAN, the best at each charge that the defect held. A relaxation stops, often at its first step in the second functional, once it is predicted to gain under 4 meV more in the first or 8 meV in the second, and that gain is counted. One that runs out of steps may have up to 50 meV left. The size correction (after Kumagai and Oba) uses a static permittivity of 10.5 to 11.1 by axis. Of two sites it is on the one that is lowest at a charge of −2, by 0.01 eV in PBEsol. Its other charges were started only there, and on another site its levels may differ.", "The study in r²SCAN has these doubts. The closed shell at a charge of 0 came out unstable beside a stable open one, from whose structure it wasn't started. So a lower form or spin of it may have been missed, and its energy and levels aren't settled. That charge may be the lowest in mid-gap, so the energy there isn't settled. The hybrid ran only on its structures, so a level beside a charge of 0 isn't settled here either.", "A hybrid can put a charge's structures and spins in another order than r²SCAN does, and tends to favour bonds between anions. So any other one that r²SCAN had relaxed was to be repeated too, if by r²SCAN's differences of energy it would come within 0.2 eV of being stable in DD-RSH-CAM, or within 0.8 eV where it has more such bonds than r²SCAN's choice. None came so near.", "The level (+4/+3) lies 0.12 eV above the valence-band top and 2.29 eV below the conduction-band bottom. (+3/+2) lies 0.14 eV above the valence-band top and 2.27 eV below the conduction-band bottom. (−1/−2) lies 1.07 eV above the valence-band top and 1.34 eV below the conduction-band bottom.", "At a charge of −2, its 4 nearest P (at first 2.53 Å away) move about 0.2 Å inwards. At a charge of −1, with one unpaired electron and 60% of the atoms' spin on one P, its 4 nearest P (at first 2.53 Å away) move by up to 0.3 Å inwards. At a charge of +1, with one unpaired electron and 38% of the atoms' spin on one Ge, one P atom nearby moves 2.6 Å, into the empty site, and then has 3 P at 2.26 to 2.32 Å. At a charge of +2, one P atom nearby moves 2.6 Å, into the empty site, and then has 3 P at 2.26 to 2.32 Å. At a charge of +3, with one unpaired electron and 50% of the atoms' spin on one Sn, one P atom nearby moves 2.6 Å, into the empty site, and then has 3 P at 2.27 to 2.31 Å.", "At a charge of 0 or above, the vacancy's holes can bond the anions around it in many ways. So further starting structures brought those anions together, or moved one towards the empty site. The most promising new structures, if any, were also relaxed in r²SCAN, and count where it finds them clearly lower. A still lower one isn't ruled out. That near the valence-band top, and at so high a charge, (+4/+3) and (+3/+2) may not lie in the gap at all, given the error of the correction for the cell's size.", "At a charge of +1, +2 and +3 it has in effect become P on Mg's site beside a vacancy of P. No barrier to that change was calculated, so a plain vacancy may persist, with other levels. Only the nearest neighbours are listed, so longer bonds may be left out.", "The charge +3 is stable by only 0.01 eV, which is within this method's error, so it may not be stable at all.", "Separate calculations, on this crystal or similar ones, suggest that, at a charge of +3 or +2, the vacancy may have a lower structure than this search found. So the values that this is estimated to change most aren't given, and others may be off by some tenths of an eV. The other values and notes are for the structures that were found, which may persist behind a barrier that wasn't calculated."]}, "run_times": {"this_property": ["Our DFT code, r²SCAN DFPT permittivity and Born charges with their ground state (8 atoms, 75 k-points, 7×7×7 k-mesh for the density and further k-points of its own for the field's response): 30 s on 16 vCPUs (AMD EPYC).", "Our DFT code, RPA@r²SCAN dielectric matrix at one q-point with its ground state (8 atoms, 4 k-points, 785 empty bands, 150 eV screening cutoff): 17 s on 16 vCPUs (AMD EPYC).", "Our DFT code, DD-RSH-CAM single point (8 atoms, 4×4×4 k-mesh): 33 s on 16 vCPUs (AMD EPYC).", "Our DFT code, DD-RSH-CAM's screened stand-in single point with band energies (8 atoms, 4×4×4 k-mesh, bands at 2 k-points): 51 s on 16 vCPUs (AMD EPYC).", "Our DFT code, r²SCAN single point (8 atoms, 4×4×4 k-mesh): 5 s on 4 vCPUs (Intel Xeon 6975P-C).", "Our DFT code, HSE06 single point with band energies (8 atoms, 4×4×4 k-mesh, bands at 2 k-points): 51 s on 16 vCPUs (AMD EPYC).", "Our DFT code, r²SCAN single point with band energies (8 atoms, 5×5×5 k-mesh, bands at 4 k-points): 8 s on 4 vCPUs (AMD EPYC).", "Our DFT code, r²SCAN DFPT Γ-point phonons, permittivity and Born charges with their ground state (8 atoms, 75 k-points, 7×7×7 k-mesh for the density and further k-points of its own for the field's response): 69 s on 4 vCPUs (AMD EPYC 9R45).", "pydefect, finite-size charge corrections, 47 runs: 2 to 4 s each on 4 vCPUs, summing to 2.0 min.", "Its runs, timed or not, include those on the perfect crystal, and the semilocal search for the defect's structures."]}}